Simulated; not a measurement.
{"formula": "Ni3Si0.5Ge0.5", "space_group": "Pm-3m", "property": "random alloy", "of": {"alloy": "Ni3Si1-xGex", "x": 0.5}, "method": {"name": "r²SCAN on a special quasirandom cell of 64 atoms, at 0 K and without the entropy of mixing", "program": "The DFT code, and icet 4.0 for the arrangement", "known_error": "We have no test on such alloys, and in our tests on eight alloys of two metals, the mixing energy missed the measured or fitted one by 17 meV per atom on average, and by 48 in Cu–Au."}, "notes": ["Neither end member was found to have moments, and the cell was calculated without spin.", "The distances are means over each shared site's 12 nearest atoms.", "The formation energy is relative to ferromagnetic fcc Ni, diamond Ge and diamond Si."], "structure": {"cell": {"a": 3.499}, "sites": [["Ni", "3c", 0, 0.5, 0.5], [{"Si": 0.5, "Ge": 0.5}, "1a", 0, 0, 0]], "relaxed_in": "r²SCAN", "starting_structure": "one between the relaxed Ni3Si and Ni3Ge, both begun in the structure of Ni3Si, which is a calculated one from the Materials Project"}, "values": {"mixing_energy_meV_per_atom": 1.9, "interaction_parameter_eV_per_shared_site": 0.03, "formation_energy_eV_per_atom": -0.339, "density_g_per_cm3": 8.78, "volume_Å3_per_atom": 10.71, "volume_above_vegards_law_percent": 0.0, "mean_nearest_neighbour_distances_Å": {"Ni–Si": 2.46, "Ni–Ge": 2.49}}, "ground_state": {"method": "r²SCAN", "program": "dft", "energy_above_hull_meV_per_atom": 2}, "notes_on_the_results": {"notes": ["The mixing energy takes the end members on the cell's own k-points, and would be 1.8 meV per atom with them on their usual meshes. In our tests on small cells of metals, the k-points left errors of up to 4 meV per atom in the mixing energy.", "The structure is the supercell's average, in Ni3Si's symmetry, and the atoms lie up to 0.04 Å from its sites. A learned potential took the relaxation's first steps, and DFT finished it.", "Another structure of this formula, one from the Materials Project in space group P4/mmm, lies 1 meV per atom below the crystal, which counts as a tie, and has nearly the same volume."]}, "run_times": {"this_property": ["r²SCAN single point, 5 runs (4 atoms): from 2 s (256 k-points, spin-polarised) to 8 s (686 k-points, spin-polarised, light settings) on 4 vCPUs, summing to 24 s.", "r²SCAN relaxation, 2 runs (4 atoms, 5 steps): 9 s (5,324 k-points) and 12 s (864 k-points, spin-polarised) on 4 vCPUs.", "r²SCAN single point with band energies (4 atoms, 11×11×11 k-mesh, bands at 190 k-points): 6 s on 4 vCPUs (AMD EPYC 9R45).", "The learned potential PET-OMat, first guess at the structure, which DFT may not use (4 atoms): 10 s on 4 vCPUs (AMD EPYC).", "r²SCAN single point, 12 runs: from 5 s (4 atoms, 686 k-points, light settings) to 18 s (8 atoms, 432 k-points, spin-polarised, light settings) on 4 vCPUs (AMD EPYC), summing to 1.9 min.", "r²SCAN single point (64 atoms, 5×5×5 k-mesh): 6.9 min on 16 vCPUs (AMD EPYC).", "r²SCAN relaxation (4 atoms, 864 k-points, spin-polarised, 5 steps): 13 s on 4 vCPUs (AMD EPYC).", "r²SCAN relaxation, 2 runs: 7 s (4 atoms, 4,394 k-points, spin-polarised, 2 steps) and 4.0 min (64 atoms, 4×4×4 k-mesh, 4 steps) on 16 vCPUs (AMD EPYC).", "r²SCAN single point with band energies (4 atoms, 11×11×11 k-mesh, bands at 176 k-points): 7 s on 4 vCPUs (AMD EPYC).", "The learned potential PET-MAD, relaxations of the shaken end members, with the choice of their supercell (64 atoms): 38 s on 4 vCPUs (AMD EPYC).", "icet and the learned potential PET-MAD, search for a special quasirandom structure, and its relaxation to start DFT from (64 atoms): 38 s on 4 vCPUs (AMD EPYC).", "Together these used 3.2 vCPU-hours.", "Its runs, timed or not, include those on its pure end members."]}}